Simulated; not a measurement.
{"formula": "TiCu2Au", "space_group": "Fm-3m", "property": "relaxed structure and formation energy", "method": {"name": "r²SCAN", "program": "our DFT code", "known_error": "On alloys and other crystals with few anions or none in our tests, it missed measured formation enthalpies by 0.05 eV per atom and volumes by 1.5% on average. Its competing phases and elements may have used any of our builds. Put on one zero, their energies agreed within 0.13 meV per atom in nine of ten, but about one magnetic run in fifty ended in another state."}, "notes": ["A learned potential took the relaxation's first steps, and DFT finished it. No distortion of lower symmetry was looked for, except any that an order of spins or orbitals brings, so the crystal may be unstable against one.", "The values with spin–orbit coupling rest on a further run, with no atom moved. All the others leave it out. In our tests on six compounds, our DFT code and VASP differed by 0.01 eV per atom on average in the coupling's effect on the formation energy.", "The hull is built from a list of measured and predicted phases of these elements, in the same method. Most of those were relaxed by a learned potential and then loosely by DFT, which in a few left the potential's cell as it was.", "In our tests the cohesive energies of 22 transition metals missed by 0.4 eV per atom on average, and a compound carries its elements' errors in proportion.", "The states at the Fermi level are averaged over about 0.1 eV.", "The formation energy is relative to ω-Ti (lower in r²SCAN than its usual form), fcc Cu and fcc Au.", "Our list of phases has no other structure of this formula, so none was compared."], "structure": {"cell": {"a": 6.057}, "sites": [["Ti", "4a", 0, 0, 0], ["Cu", "8c", 0.25, 0.25, 0.25], ["Au", "4b", 0.5, 0.5, 0.5]], "relaxed_in": "r²SCAN", "before_relaxation": {"source": "a calculated one from the Alexandria database", "space_group": "Fm-3m", "cell": {"a": 6.126}, "sites": [["Ti", "4a", 0, 0, 0], ["Cu", "8c", 0.25, 0.25, 0.25], ["Au", "4b", 0.5, 0.5, 0.5]]}}, "values": {"formation_energy_eV_per_atom": -0.193, "energy_above_hull_meV_per_atom": 48, "cohesive_energy_eV_per_atom": 4.17, "band_gap_eV": 0.0, "states_at_fermi_level_per_eV_per_atom": 0.51, "unenhanced_sommerfeld_coefficient_mJ_per_K2_per_mol_of_atoms": 1.2, "density_g_per_cm3": 11.12, "volume_Å3_per_atom": 13.89, "magnetic_order": "none", "formation_energy_with_spin_orbit_eV_per_atom": -0.215, "band_gap_with_spin_orbit_eV": 0.0, "states_at_fermi_level_with_spin_orbit_per_eV_per_atom": 0.51, "dimensions_of_bonding": 3, "is_polar": false, "nearest_neighbours_Å": {"Cu–Au": 2.62, "Ti–Cu": 2.62}, "neighbours": {"Ti": "8 Cu at 2.62 Å and 6 Au at 3.03 Å", "Cu": "4 Au at 2.62 Å, 4 Ti at 2.62 Å and 6 Cu at 3.03 Å", "Au": "8 Cu at 2.62 Å and 6 Ti at 3.03 Å"}, "lowest_mixture_of_other_formulas": [{"formula": "TiCu4", "space_group": "Pnma", "share_of_atoms": 0.625, "formation_energy_eV_per_atom": -0.091, "structure_is_from": "the Materials Project"}, {"formula": "TiAu2", "space_group": "Cmcm", "share_of_atoms": 0.375, "formation_energy_eV_per_atom": -0.489, "structure_is_from": "our own calculations"}], "energy_above_that_mixture_meV_per_atom": 48}, "notes_on_the_results": {"notes": ["No lower state came from starting with parallel or opposed spins."]}, "run_times": {"relaxation_and_ground_state": ["The learned potential PET-MAD, first guess at the structure, which DFT may not use (4 atoms): 13 s on 4 vCPUs (Intel Xeon).", "Our DFT code, r²SCAN single point, 7 runs: from 5 s (4 atoms, 8×8×8 k-mesh, light settings) to 13 s (8 atoms, 256 k-points, spin-polarised, light settings) on 4 vCPUs (AMD EPYC), summing to 53 s.", "Our DFT code, r²SCAN relaxation, 2 runs (4 atoms): 8 s (9×9×9 k-mesh, 4 steps) and 14 s (16×16×16 k-mesh, 5 steps) on 4 vCPUs (AMD EPYC).", "Our DFT code, r²SCAN single point with band energies (4 atoms, 9×9×9 k-mesh, bands at 132 k-points): 7 s on 4 vCPUs (AMD EPYC).", "Our DFT code, r²SCAN single point with density of states (4 atoms, 14×14×14 k-mesh): 7 s on 4 vCPUs (AMD EPYC).", "Our DFT code, r²SCAN+SOC single point with density of states (4 atoms, 14×14×14 k-mesh): 11 s on 16 vCPUs (AMD EPYC).", "Together these used 9.7 vCPU-minutes."]}}